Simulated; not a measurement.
{"formula": "AuScSnSe3", "space_group": "Pnma", "property": "relaxed structure and formation energy", "method": {"name": "r²SCAN+rVV10", "program": "dft"}, "notes": ["A learned potential took the relaxation's first steps, and DFT finished it. No distortion of lower symmetry was looked for, except any that an order of spins or orbitals brings, so the crystal may be unstable against one.", "The values with spin–orbit coupling rest on a further run, with no atom moved. All the others leave it out.", "The hull is built from a list of measured and predicted phases of these elements, in the same method. Most of those were relaxed by a learned potential and then loosely by DFT, which in a few left the potential's cell as it was.", "In our tests the cohesive energies of 22 transition metals missed by 0.4 eV per atom on average, and a compound carries its elements' errors in proportion.", "A label such as Se1 counts that element's sites, in the structure's order.", "The formation energy is relative to fcc Au, hcp Sc (ferromagnetic in r²SCAN+rVV10, unlike the real metal; the moments lower that metal by about 40 meV per Sc atom), grey Sn and trigonal Se.", "Our list of phases has no other structure of this formula, so none was compared."], "caution": "Some of these results are doubtful; see the notes after them.", "values": {"formation_energy_eV_per_atom": -0.898, "energy_above_hull_meV_per_atom": 116, "cohesive_energy_eV_per_atom": 4.16, "band_gap_eV": 0.61, "gap_is_direct": false, "least_direct_gap_eV": 0.73, "density_g_per_cm3": 6.72, "volume_Å3_per_atom": 24.61, "magnetic_order": "none", "formation_energy_with_spin_orbit_eV_per_atom": -0.888, "band_gap_with_spin_orbit_eV": 0.56, "least_direct_gap_with_spin_orbit_eV": 0.7, "dimensions_of_bonding": 3, "is_polar": false, "nearest_neighbours_Å": {"Au–Se": 2.48, "Sc–Se": 2.72, "Sn–Se": 2.75}, "neighbours": {"Au": "4 Se (1 at 2.48, 1 at 2.49 and 2 at 3.22 Å, the nearest two 165° apart) and 2 Sn at 2.92 Å [AuSe₄, all to one side, with angles of 74, 77, 91 and 165°; 1 more Se at 3.83 Å]", "Sc": "6 Se (1 at 2.72, 4 at 2.74 and 1 at 2.75 Å) [ScSe₆ trigonal prism]", "Sn": "3 Se (2 at 2.75 and 1 at 2.77 Å) and 2 Au at 2.92 Å [SnSe₃, with angles of 89 and 90°]", "Se1": "1 Au at 2.48 Å, 2 Sc at 2.74 Å and 1 Sn at 2.77 Å", "Se2": "1 Sc at 2.72 Å, 2 Sn at 2.75 Å and 2 Au at 3.22 Å", "Se3": "1 Au at 2.49 Å and 3 Sc (2 at 2.74 and 1 at 2.75 Å)"}, "shortest_distances_of_other_pairs_Å": {"Au–Au": 3.9, "Sc–Sc": 3.9, "Sn–Sn": 3.9}, "lowest_mixture_of_other_formulas": [{"formula": "Sc2Se3", "space_group": "Fddd", "share_of_atoms": 0.417, "formation_energy_eV_per_atom": -1.976, "structure_is_from": "the Materials Project"}, {"formula": "SnSe2", "space_group": "P-3m1", "share_of_atoms": 0.25, "formation_energy_eV_per_atom": -0.443, "structure_is_from": "the Materials Project"}, {"formula": "SnSe", "space_group": "Pnma", "share_of_atoms": 0.167, "formation_energy_eV_per_atom": -0.478, "structure_is_from": "the Materials Project"}, {"formula": "Au", "share_of_atoms": 0.167}], "energy_above_that_mixture_meV_per_atom": 116}, "structure": {"cell": {"a": 12.078, "b": 3.897, "c": 12.547}, "sites": [["Au", "4c", 0.1982, 0.25, 0.1025], ["Sc", "4c", 0.4773, 0.25, 0.8498], ["Sn", "4c", 0.3307, 0.25, 0.4309], ["Se", "4c", 0.0177, 0.25, 0.1964], ["Se", "4c", 0.2578, 0.25, 0.8023], ["Se", "4c", 0.3982, 0.25, 0.0552]], "relaxed_in": "r²SCAN+rVV10", "before_relaxation": {"source": "a calculated one from the Open Quantum Materials Database", "space_group": "Pnma", "cell": {"a": 12.17, "b": 3.951, "c": 12.75}, "sites": [["Au", "4c", 0.2026, 0.25, 0.1092], ["Sc", "4c", 0.4741, 0.25, 0.8504], ["Sn", "4c", 0.3332, 0.25, 0.434], ["Se", "4c", 0.0202, 0.25, 0.1994], ["Se", "4c", 0.2565, 0.25, 0.8072], ["Se", "4c", 0.401, 0.25, 0.0562]]}}, "notes_on_the_results": {"notes": ["With a gap as narrow as this crystal's, r²SCAN+rVV10 can put the wrong valley lowest, as it does in Ge.", "Through its 4 Se, Au shares edges with 2 Sc and 1 Sn, and corners with 2 Au (Au–Se–Au 74°), 3 Sc and 3 Sn. Through its 6 Se, Sc shares edges with 2 Au and 4 Sc, and corners with 3 Au and 4 Sn. Through its 3 Se, Sn shares an edge with 1 Au, and corners with 3 Au, 4 Sc and 2 Sn (Sn–Se–Sn 90°).", "No moments survive from a start with parallel spins.", "The band gap is indirect, from a point near k = (0.39, 0, 0) to a point near k = (0, 0.37, 0). The least direct gap lies at a point near k = (0.28, 0, 0). Here k is in the reciprocal axes of the conventional cell.", "At its size, the gap in r²SCAN+rVV10 is typically 20 to 40% too narrow, by our tests, and can be under half the real one."], "on_the_method": {"known_error": "On compounds with a large volume per atom in our tests, it missed measured formation enthalpies by 0.06 eV per atom and volumes by 1.7% on average. Its competing phases and elements may have used any of our builds. Put on one zero, their energies agreed within 0.13 meV per atom in nine of ten, but about one magnetic run in fifty ended in another state."}}, "run_times": {"relaxation_and_ground_state": ["The learned potential PET-MAD, first guess at the structure, which DFT may not use (24 atoms): 10 s on 4 vCPUs (Intel Xeon).", "r²SCAN+rVV10 single point, 3 runs (24 atoms): from 10 s (20 k-points, spin-polarised) to 29 s (96 k-points) on 16 vCPUs, summing to 61 s.", "r²SCAN+rVV10 single point (24 atoms, 24 k-points): 17 s on 4 vCPUs (AMD EPYC).", "r²SCAN+rVV10 relaxation (24 atoms, 32 k-points, 8 steps): 28 s on 16 vCPUs (AMD EPYC).", "r²SCAN+rVV10 single point with band energies, 3 runs (24 atoms, 40 k-points): from 9 s (bands at 14 k-points) to 25 s (bands at 75 k-points) on 16 vCPUs (AMD EPYC), summing to 46 s.", "r²SCAN+rVV10+SOC single point with band energies (24 atoms, 24 k-points, bands at 16 k-points): 30 s on 16 vCPUs (AMD EPYC).", "Together these used 46 vCPU-minutes."]}}